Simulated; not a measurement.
{"formula": "CsDyS4", "space_group": "P4/nbm", "property": "point defect", "of": {"defect": "Se on S's site"}, "method": {"name": "r²SCAN+rVV10 supercell at one k-point, searched from several starting structures in PBEsol, corrected for its size, and set against HSE06's band edges", "program": "VASP 6.6.1, with our DFT code for the band edges and the permittivity, and pydefect 0.10.1 for the correction"}, "notes": ["Charges from +2 to −2 were calculated, in a supercell of 48 atoms whose images lie 11.9 Å apart. There, at one mean-value k-point, away from Γ, VASP relaxed 15 defect structures with PBEsol, and then, with r²SCAN+rVV10, the best at each charge that the defect held. A relaxation stops, often at its first step in the second functional, once it is predicted to gain under 4 meV more in the first or 8 meV in the second, and that gain is counted. One that runs out of steps may have up to 50 meV left. The size correction (after Kumagai and Oba) uses a static permittivity of 7.0 to 10.0 by axis.", "An electron that might trap itself beside it wasn't sought. Only the nearest neighbours are listed, so longer bonds may be left out.", "The remaining notes are on the crystal's structure and ground state.", "Dy is calculated as trivalent, with its 4f electrons held in the core, so their moment and levels are left out. Its PAW file is pslibrary's, regenerated with an added f projector that was set by agreement with VASP.", "The gap in r²SCAN+rVV10 is typically 20 to 30% too narrow, by our tests."], "caution": "Some of these results are doubtful; see the notes after them.", "structure": {"origin_choice": 2, "cell": {"a": 5.931, "c": 8.568}, "sites": [["Cs", "2a", 0.25, 0.25, 0], ["Dy", "2b", 0.25, 0.25, 0.5], ["S", "8m", 0.1245, 0.8755, 0.3125]], "relaxed_in": "r²SCAN+rVV10", "starting_structure": "a calculated one from the Alexandria database"}, "values": {"host_band_gap_eV": 1.99, "stable_charges": [0], "further_charges_may_be_stable": true, "transition_levels": [], "formation_energy_with_fermi_level_at_valence_band_top_eV": {"0": 0.18}, "formation_energy_with_fermi_level_in_mid_gap_eV": 0.18, "growth_for_these_energies": {"favours_the_defect": "most", "chemical_potentials_from_elements_at_0_K_eV": {"Se": -0.03, "S": -0.07}, "in_equilibrium_with": ["solid Cs₂S₅ from the Materials Project", "solid Cs₂Se₅ from the Materials Project"]}}, "ground_state": {"method": "r²SCAN+rVV10", "program": "our DFT code", "energy_above_hull_meV_per_atom": 2, "magnetic_order_without_4f_moments": "none"}, "notes_on_the_results": {"notes": ["Aligned by the mean electrostatic potential, HSE06's valence-band top lies 0.34 eV below r²SCAN+rVV10's, and its conduction-band bottom 0.28 eV above r²SCAN+rVV10's, whose gap is 1.37 eV with the supercell's settings. The 4f electrons of Dy are held in the core, so any band edge, level or trapping that they would bring is left out. Unless it is said below, a deep level stays put while those edges move, so its depth changes by that edge's shift.", "At a charge of 0, it has 1 S at 2.24 Å, where S had 1 S at 2.11 Å. At a charge of −2, it has 3 S at 2.71 to 3.14 Å and 2 Dy at 2.79 Å, where S had 3 S at 2.11 to 3.31 Å and 2 Dy at 2.84 Å, and lies 0.3 Å off the site.", "These energies put the crystal 2 meV per atom above its competing phases of other formulas, which is within the functional's error, so it is taken as level with them, which narrows the chemical potentials' range or fixes them.", "The following capture's numbers are only for information, and aren't settled, since the energy of one of its two charges isn't. At a charge of −2 the defect can capture a hole from the valence-band top, which frees 1.60 eV. The atoms then move, by 2.1 amu^½ Å in mass-weighted distance, and give 0.41 eV to phonons, so the emission peaks at 1.19 eV. By the forces that set off that motion, the phonons' mean energy is 31 meV, and so the Huang–Rhys factor is 13. That makes the band 0.27 eV wide at half its height in the cold, and 0.36 eV at 300 K. The two states' parabolas cross 0.86 eV up, which is the classical barrier to capture without light. Any error in HSE06's gap passes into these energies. This capture is at the level (−1/−2), 1.60 eV above the valence-band top and 0.40 eV below the conduction-band bottom. That isn't among the levels above, since the state at a charge of −1 misses being stable by 0.04 eV where it comes nearest. In that state, with one unpaired electron and 76% of the atoms' spin on one Se and one S, it has 1 S at 2.60 Å and 2 Dy at 2.84 Å, where S had 1 S at 2.11 Å and 2 Dy at 2.84 Å.", "At a charge of −2, but for the move of the conduction-band bottom to HSE06's, electrons are bound hardly more deeply than in the perfect crystal, if at all, and may lie on the host. So that charge isn't counted. Whether a charge more negative than 0 is stable isn't known, since that turns on an energy that this method can't give.", "These numbers aren't settled, and are only for information. With the Fermi level at the valence-band top, the formation energy came out at 1.86 eV at a charge of −1 and 3.46 eV at −2. Counted from the valence-band top, the runs put the level (0/−2) at 1.64 eV."], "on_the_method": {"known_error": "This sort of defect wasn't checked systematically, but donors' levels deeper than 0.1 eV were 0.4 eV from measured ones on average, and anion vacancies' 0.6 eV; formation energies were 0.5 eV off for Schottky and Frenkel pairs, nearly all in halides, and a like calculation of neutral oxygen vacancies was 0.8 eV off."}}, "run_times": {"this_property": ["Our DFT code, r²SCAN single point, 2 runs (12 atoms): 5 s (36 k-points) and 10 s (150 k-points) on 4 vCPUs (AMD EPYC).", "Our DFT code, r²SCAN single point with band energies (12 atoms, 36 k-points, bands at 65 k-points): 7 s on 16 vCPUs (AMD EPYC).", "Our DFT code, r²SCAN single point with band energies, 2 runs (12 atoms): 7 s (36 k-points, bands at 17 k-points) and 8 s (64 k-points, bands at 4 k-points) on 4 vCPUs (AMD EPYC).", "Our DFT code, HSE06 single point with band energies (12 atoms, 64 k-points, bands at 1 k-point): 84 s on 16 vCPUs (AMD EPYC).", "Our DFT code, r²SCAN DFPT Γ-point phonons, permittivity and Born charges with their ground state (12 atoms, 64 k-points, 64-point k-mesh for the field's response in a reduced basis, 672-point k-mesh for the sum of the electric susceptibility): 3.4 min on 16 vCPUs (AMD EPYC).", "pydefect, finite-size charge corrections, 16 runs: 2 to 3 s each on 4 vCPUs, summing to 41 s.", "Its runs, timed or not, include those on the perfect crystal, and any on an element, but not those behind its hull of competing phases."]}}